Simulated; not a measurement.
{"formula": "Rb4Mg3H10", "space_group": "Cmce", "property": "point defect", "of": {"defect": "Sc on Mg's site", "site": ["Mg", "8f", 0, 0.1239, 0.844]}, "method": {"name": "r²SCAN supercell at one k-point, searched from several starting structures in PBEsol, corrected for its size, and set against HSE06's band edges", "program": "VASP 6.6.1, with our DFT code for the band edges and the permittivity, and pydefect 0.10.1 for the correction"}, "notes": ["Where Sc has a partly filled d or f shell, its levels are less sure, since r²SCAN misplaces such a shell.", "Each charge's spin was chosen at a k-point that splits degenerate levels, and in PBEsol unless another came close there, so a higher one may be the true one. Only the nearest neighbours are listed, so longer bonds may be left out. HSE06 often makes so wide a gap too narrow, by a few tenths of an eV or, in the widest, by over 2 eV, so levels may lie further from one edge or both than is given, and one just inside the true gap may be missed. The edges' error also passes into the formation energies of charged states, and of those with a shallow or localised carrier.", "The remaining notes are on the crystal's structure and ground state.", "The gap in r²SCAN is typically 20 to 30% too narrow, by our tests."], "caution": "Some of these results are doubtful; see the notes after them.", "structure": {"cell": {"a": 6.004, "b": 14.091, "c": 13.393}, "sites": [["Rb", "8f", 0, 0.04, 0.3611], ["Rb", "8f", 0, 0.243, 0.1042], ["Mg", "4a", 0, 0, 0], ["Mg", "8f", 0, 0.1239, 0.844], ["H", "8e", 0.25, 0.3856, 0.25], ["H", "8f", 0, 0.0252, 0.1447], ["H", "8f", 0, 0.2426, 0.3554], ["H", "16g", 0.2135, 0.0988, 0.9616]], "relaxed_in": "r²SCAN", "starting_structure": "a calculated one from the Materials Project"}, "values": {"host_band_gap_eV": 4.46, "stable_charges": [1, 0, -1], "transition_levels": [{"charges": "+1/0", "above_valence_band_eV": 2.86, "below_conduction_band_eV": 1.6}, {"charges": "0/-1", "above_valence_band_eV": 4.19, "below_conduction_band_eV": 0.28}], "formation_energy_with_fermi_level_at_valence_band_top_eV": {"+1": -1.56, "0": 1.3, "-1": 5.49, "-2": 10.39}, "formation_energy_with_fermi_level_in_mid_gap_eV": 0.67, "growth_for_these_energies": {"chemical_potentials_from_elements_at_0_K_eV": {"Sc": -1.15, "Mg": 0.0}, "in_equilibrium_with": ["elemental Mg", "solid Rb₂MgH₄ (structure by analogy)", "solid ScH₂ from the Materials Project"]}, "unpaired_electrons": {"+1": 0, "0": 1, "-1": 2}, "capture_of_a_carrier": {"charge_before": 0, "captures": "hole", "zero_phonon_line_eV": 2.86, "relaxation_energy_eV": 0.71, "mean_phonon_energy_meV": 123, "huang_rhys_factor": null, "classical_barrier_to_nonradiative_capture_eV": 1.61, "emission_peak_if_radiative_eV": 2.15, "emission_width_at_300_K_eV": 0.71}}, "ground_state": {"method": "r²SCAN", "program": "our DFT code", "energy_above_hull_meV_per_atom": 0, "magnetic_order": "none"}, "notes_on_the_results": {"notes": ["Charges from +1 to −3 were calculated, in a supercell of 102 atoms whose images lie 11.4 Å apart. There, at one mean-value k-point, away from Γ, VASP relaxed 22 defect structures with PBEsol, and then, with r²SCAN, the best at each charge that the defect held. A relaxation stops, often at its first step in the second functional, once it is predicted to gain under 4 meV more in the first or 8 meV in the second, and that gain is counted. One that runs out of steps may have up to 50 meV left. The size correction (after Kumagai and Oba) uses a static permittivity of 6.8 to 10.8 by axis. Of two sites it is on the one that is lowest at a charge of +1, by 0.35 eV in PBEsol. Its other charges were started only there, and on another site its levels may differ.", "Aligned by the mean electrostatic potential, HSE06's valence-band top lies 0.39 eV below r²SCAN's, and its conduction-band bottom 0.12 eV above r²SCAN's, whose gap is 3.95 eV with the supercell's settings. Unless it is said below, a deep level stays put while those edges move, so its depth changes by that edge's shift.", "At a charge of +1, it has 6 H at 1.95 to 2.01 Å, where Mg had 6 H at 1.89 to 2.11 Å. At a charge of 0, with one unpaired electron and 78% of the atoms' spin on one Sc, it has 6 H at 1.98 to 2.12 Å, where Mg had 6 H at 1.89 to 2.11 Å. At a charge of −1, with two unpaired electrons and 64% of the atoms' spin on one Sc, it has 6 H at 2.00 to 2.21 Å, where Mg had 6 H at 1.89 to 2.11 Å, and one H atom has moved 0.7 Å off its site.", "By these energies the crystal can't form from H₂ at 1000 K and 1 bar (−0.71 eV for H), so the growth that needs the least of that gas is taken, whether or not it is the best.", "At a charge of 0 the defect can capture a hole from the valence-band top, which frees 2.86 eV. The atoms then move, by 2.1 amu^½ Å in mass-weighted distance, and give 0.71 eV to phonons, so the emission peaks at 2.15 eV. Of that relaxation, 0.33 eV is the correction for the cell's size, mostly for the ions' polarisation beyond it. The motion and its forces are only those within the cell. By the forces that set off that motion, the phonons' mean energy is 123 meV, and so the Huang–Rhys factor is 5.8. That makes the band 0.70 eV wide at half its height in the cold, and 0.71 eV at 300 K. The two states' parabolas cross 1.6 eV up, which is the classical barrier to capture without light. Any error in HSE06's gap passes into these energies. Stiff modes rule the phonons' mean energy, and far softer ones the atoms' motion, so that Huang–Rhys factor can't be trusted. The hole is taken from its band's edge, though by this method it first traps itself in this crystal, by 0.47 eV, which would lower the zero-phonon line by as much. In our tests in GaN, this method's emission peaks were 0.15 to 0.9 eV too low.", "With the Fermi level at the valence-band top, the formation energy is 15.96 eV at a charge of −3. By these runs that charge is never stable, and in a larger cell the defect may not keep it.", "With the Fermi level less than 1.56 eV above the valence-band top its energy is below zero, so it would form until it had pushed the Fermi level back."], "on_the_method": {"known_error": "Twenty donors' levels were 0.15 eV from measured ones on average, but the seven deeper than 0.1 eV were 0.4 off and the worst 1.4; formation energies were 0.5 eV off for Schottky and Frenkel pairs, nearly all in halides, and a like calculation of neutral oxygen vacancies was 0.8 eV off."}}, "run_times": {"this_property": ["Our DFT code, r²SCAN single point (34 atoms, 16 k-points): 17 s on 4 vCPUs (Intel Xeon).", "Our DFT code, HSE06 single point with band energies (34 atoms, 12 k-points, bands at 4 k-points): 3.0 min on 16 vCPUs (Intel Xeon).", "Our DFT code, r²SCAN single point with band energies (34 atoms, 40 k-points, bands at 4 k-points): 16 s on 16 vCPUs (Intel Xeon).", "Our DFT code, r²SCAN DFPT Γ-point phonons, permittivity and Born charges with their ground state (34 atoms, 16 k-points, further k-points of its own for the field's response): 1.7 min on 16 vCPUs (Intel Xeon).", "pydefect, finite-size charge corrections, 26 runs: 2 to 4 s each on 4 vCPUs, summing to 67 s.", "Its runs, timed or not, include those on the perfect crystal, and any on an element, but not those behind its hull of competing phases."]}}